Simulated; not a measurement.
{"formula": "Ba3MgW2O9", "space_group": "C2", "property": "band gap", "method": {"name": "HSE06, without phonons or spin–orbit coupling", "program": "dft", "known_error": "In our one test on a magnet of a 4d or 5d metal HSE06's gap was about 2 eV wider than the measured one, and in 44 magnetic insulators of 3d metals it missed by 0.7 eV on average."}, "notes": ["Those differ slightly, which adds to the error of any difference between the runs, and can by itself fail a check.", "Whether the gap is direct is judged in the zone of the magnetic cell, which is twice as large as the crystal's primitive cell and folds its bands.", "Spin–orbit coupling, which is left out, may change this gap.", "An atomic sphere holds only a third to three quarters of a 4d or 5d ion's spin.", "The remaining notes are on the crystal's structure and ground state.", "The gap in r²SCAN+U may be too narrow, but a U on Mo or W can also open a gap in a crystal that is really a metal.", "The magnetic orders were compared without spin–orbit coupling, which is strong on W, and can change which is lowest.", "r²SCAN+U can choose the wrong magnetic order, or give one to a crystal that really has none.", "A U can give moments to a compound with one d electron that really has none, as it does the metal SrVO₃, and VO₂, whose ions really pair.", "With a U, an order of the d orbitals can distort a crystal far more than it really does."], "caution": "Some of these results are doubtful; see the notes after them.", "values": {"band_gap_eV": 0.81, "gap_type": "indirect", "least_direct_gap_eV": 0.86, "band_gap_with_spin_orbit_eV": null, "sizes_of_the_largest_moments_within_atomic_spheres_μB": {"W": 0.36}}, "structure": {"cell": {"a": 10.052, "b": 5.722, "c": 7.056, "beta": 90.91}, "sites": [["Ba", "2a", 0, 0, 0], ["Ba", "4c", 0.1667, 0.4935, 0.3391], ["Mg", "2b", 0, 0.9993, 0.5], ["W", "4c", 0.1658, 0.4955, 0.8272], ["O", "2a", 0, 0.4971, 0], ["O", "4c", 0.0864, 0.2503, 0.6745], ["O", "4c", 0.0872, 0.7345, 0.6806], ["O", "4c", 0.1725, 0.9902, 0.3271], ["O", "4c", 0.2472, 0.2667, 0.0014]], "relaxed_in": "r²SCAN+U (U = 3 eV on W)", "starting_structure": "a calculated one from the Alexandria database"}, "ground_state": {"method": "r²SCAN+U", "program": "dft", "energy_above_hull_meV_per_atom": 43, "band_gap_eV": 0.93, "band_gap_with_spin_orbit_eV": 0.89, "magnetic_order": "antiferromagnetic"}, "notes_on_the_results": {"notes": ["HSE06 can hold up moments and open a false gap in a compound of a 4d or 5d metal that is really a metal, as many ruthenates and molybdates are.", "HSE06 with spin–orbit coupling isn't set up here for magnets. The change that the coupling makes in r²SCAN+U would leave a gap of 0.77 eV, but what it does to this partly filled shell there needn't hold in HSE06.", "The remaining notes are on the crystal's structure and ground state.", "The crystal's relaxation began in space group P-3m1 with 15 atoms in the primitive cell, and didn't keep that symmetry.", "The lowest calculated mixture of competing phases rests on the fitted energy of W, with which that metal's compounds are usually off by 0.1 eV for each of its atoms, and seldom by over 0.3. Alloys and other metal-rich compounds of W are left out in r²SCAN+U, and one of them might lower the mixture."]}, "run_times": {"this_property": ["HSE06 single point with band energies (30 atoms, 18 k-points, bands at 9 k-points, spin-polarised): 4.0 min on 16 vCPUs (AMD EPYC).", "PBEsol+U single point, 2 runs (30 atoms, 8 k-points, spin-polarised): 15 to 24 s each on 4 vCPUs (AMD EPYC).", "PBEsol+U search for the lowest filling of the orbitals (30 atoms, 8 k-points, spin-polarised, light settings): 2.8 min on 4 vCPUs (AMD EPYC).", "HSE06 single point with band energies (30 atoms, 18 k-points, bands at 9 k-points, spin-polarised): 12 min on 16 vCPUs (AMD EPYC).", "Together these used 4.6 vCPU-hours."]}}